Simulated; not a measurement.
{"material": "amorphous Si₉₅Sr₅ oxynitride with 93% N", "family": "silicate glasses and oxynitrides", "design": {"base": "Si", "second": "Sr", "second_percent": 5, "third": null, "third_percent": 0, "fourth": null, "fourth_percent": 0, "nitrogen": 93}, "nominal_atomic_percent": {"N": 53.1, "O": 4.0, "Si": 40.75, "Sr": 2.14}, "method": "One cell of this glass, which learned potentials quenched from the melt and DFT then relaxed. One cell's values scatter about the glass's. Springs kept the hot anions from pairing. So fast a quench leaves more disorder than a real glass has, and the composition may really crystallise or unmix. VASP then calculated the cells in r²SCAN+rVV10 at one k-point, without spin. A learned potential proposes how the ions follow a strain or a field, and directions in which it slides are pinned. That can leave one cell's modulus a fifth too high. The moduli are Voigt's averages, an upper bound. Neighbours are counted within 1.32 times the cation's usual distance to its three nearest anions, and their means are over the cations. The mean bond length averages each kind of bond's median. The formation energy is from the elements' crystals and molecules, with no correction. The electrons' responses are plain r²SCAN's. The spectrum is of independent electrons on a finer mesh, with the empty bands raised by HSE06's shift. Tauc's line is fitted where α is 30,000 to 200,000 per cm, and no gap is given where it ends well below the cells' lowest transitions. The index is at 633 nm, from ε∞ in a finite field, with that spectrum's dispersion.", "check_against_measurements": {"summary": "Against measurements on dense films and bulk glasses of oxides and oxynitrides, this method's mean error, and its root-mean-square error in a change, were: density 1% low and 5% (45 cases); Young's modulus 18% low and 21% (29 cases); index 1% high and 3% (34 cases); dielectric constant κ 3% low and 37% (76 cases); Tauc gap 13% low and 23% (31 cases, and 1 with no value). Over amorphous materials of all sorts, they were 1% high and 2% for 50 bond lengths, and 1% high and 13% for 53 coordination numbers. No formation energy or thermal conductivity was compared.", "properties": {"density": {"bar": "met", "least_change_taken_as_resolved": "12%"}, "Young's modulus": {"bar": "missed, with an error in a change of 21% (23% among films), against a bar of 11% and 64% for predicting no change", "least_change_taken_as_resolved": "26%"}, "refractive index": {"bar": "missed, with an error in a change of 4.1% among films, against a bar of 3.5% and 19% for predicting no change", "least_change_taken_as_resolved": "7%"}, "dielectric constant κ": {"bar": "missed, with an error in a change of 37% (45% among films), against a bar of 15% and 90% for predicting no change", "least_change_taken_as_resolved": "45%"}, "Tauc gap": {"bar": "missed, with an error in a change of 23%, against a bar of 9% and 39% for predicting no change", "least_change_taken_as_resolved": "26%"}, "mean bond length": {"bar": "missed, with an error in a change of 2.7% among films, against a bar of 2% and 22% for predicting no change", "least_change_taken_as_resolved": "4%"}, "mean coordination number": {"bar": "missed, with an error in a change of 13% (15% among films), against a bar of 10% and 69% for predicting no change", "least_change_taken_as_resolved": "17%"}}}, "atoms_in_the_cell": {"N": 52, "O": 4, "Si": 40, "Sr": 2}, "density_g_per_cm3": 3.112, "youngs_modulus_gpa": 226.208, "mean_coordination": 4.143, "mean_bond_length_angstrom": 1.809, "formation_energy_ev_per_atom": -1.215, "static_dielectric_constant": 8.1, "refractive_index": 1.996, "tauc_gap_ev": 4.669, "bulk_modulus_gpa": 146.158, "shear_modulus_gpa": 91.063, "electronic_dielectric_constant": 3.874, "hse06_gap_between_levels_at_gamma_ev": 4.015, "failures": [], "structure_from_the_learned_potential": {"cubic_cell_side_angstrom": 10.379, "positions_angstrom": {"N": [[9.308, 5.442, 1.809], [9.206, 4.5, 9.498], [0.216, 3.022, 2.654], [6.163, 10.296, 0.971], [3.349, 10.06, 6.268], [9.459, 1.342, 4.791], [4.568, 7.439, 1.992], [2.632, 2.376, 6.563], [2.929, 0.241, 8.741], [5.375, 2.526, 2.426], [3.318, 7.941, 4.485], [7.026, 8.416, 7.906], [7.416, 7.718, 1.639], [8.606, 6.723, 4.125], [0.772, 3.605, 5.133], [4.456, 7.613, 7.046], [10.007, 1.854, 0.102], [5.578, 3.813, 10.149], [5.799, 9.018, 5.439], [4.135, 10.23, 2.794], [5.327, 3.812, 5.251], [7.956, 3.202, 1.418], [1.944, 8.044, 8.088], [5.609, 6.611, 10.073], [7.586, 2.075, 9.155], [4.947, 2.067, 7.936], [8.901, 10.372, 1.975], [2.386, 2.509, 9.351], [6.886, 0.458, 3.625], [6.751, 3.654, 7.316], [2.626, 5.568, 6.03], [4.723, 1.445, 4.984], [0.792, 9.842, 10.145], [9.289, 2.826, 7.013], [8.906, 0.15, 7.513], [6.747, 6.21, 5.909], [8.484, 9.55, 10.045], [1.151, 4.215, 0.457], [9.052, 9.377, 4.829], [1.998, 1.342, 1.285], [0.698, 7.008, 0.355], [0.631, 7.379, 5.417], [10.024, 8.046, 2.656], [3.099, 5.454, 9.251], [1.78, 6.338, 3.07], [1.0, 4.388, 7.868], [2.007, 1.155, 4.027], [9.819, 7.964, 8.272], [4.829, 5.188, 7.687], [8.525, 4.041, 4.344], [6.917, 1.288, 6.291], [0.793, 9.797, 6.614]], "O": [[9.182, 5.407, 6.626], [3.074, 3.457, 3.601], [2.143, 8.97, 2.264], [6.076, 5.196, 2.016]], "Si": [[3.07, 1.119, 5.421], [6.155, 2.96, 8.781], [9.675, 0.134, 0.422], [1.953, 4.176, 9.287], [8.243, 5.575, 5.267], [8.643, 2.929, 10.198], [1.888, 0.856, 9.969], [8.113, 1.646, 7.515], [6.175, 0.269, 5.15], [0.712, 8.198, 9.456], [1.489, 2.833, 3.819], [2.238, 9.689, 7.492], [1.096, 7.505, 2.071], [9.727, 0.069, 6.0], [9.652, 4.333, 7.797], [9.765, 7.938, 4.357], [6.272, 3.666, 1.4], [10.223, 5.389, 0.356], [8.71, 6.932, 2.431], [3.78, 8.499, 2.905], [9.527, 2.958, 5.319], [4.16, 8.672, 5.74], [1.829, 4.01, 6.395], [0.795, 2.629, 1.114], [0.55, 8.088, 6.964], [4.905, 5.304, 9.386], [5.677, 0.676, 2.36], [2.508, 0.341, 2.582], [3.482, 6.209, 7.466], [3.311, 1.862, 8.095], [2.103, 6.693, 4.706], [5.946, 6.79, 1.315], [4.672, 2.93, 3.964], [9.038, 3.943, 2.658], [5.702, 2.477, 6.372], [7.583, 9.43, 1.133], [5.915, 4.872, 6.482], [8.611, 0.264, 3.65], [8.453, 9.078, 8.385], [6.256, 7.749, 6.629]], "Sr": [[3.352, 5.189, 1.68], [5.096, 9.015, 9.4]]}}, "structure_relaxed_by_dft": {"cubic_cell_side_angstrom": 10.372, "positions_angstrom": {"N": [[9.295, 5.437, 1.81], [9.191, 4.496, 9.491], [0.208, 3.022, 2.652], [6.157, 10.288, 0.963], [3.355, 10.063, 6.261], [9.459, 1.343, 4.792], [4.554, 7.439, 1.973], [2.628, 2.378, 6.568], [2.924, 0.24, 8.73], [5.368, 2.522, 2.415], [3.317, 7.933, 4.483], [7.019, 8.419, 7.899], [7.408, 7.715, 1.64], [8.583, 6.721, 4.122], [0.77, 3.607, 5.131], [4.455, 7.618, 7.041], [10.002, 1.848, 0.101], [5.575, 3.809, 10.141], [5.8, 9.011, 5.421], [4.136, 10.228, 2.797], [5.328, 3.819, 5.237], [7.945, 3.205, 1.415], [1.95, 8.02, 8.074], [5.62, 6.594, 10.069], [7.584, 2.067, 9.146], [4.947, 2.053, 7.929], [8.902, 10.362, 1.975], [2.412, 2.512, 9.362], [6.889, 0.462, 3.612], [6.731, 3.656, 7.317], [2.612, 5.575, 6.036], [4.73, 1.453, 4.98], [0.803, 9.829, 10.14], [9.264, 2.835, 7.009], [8.917, 0.145, 7.51], [6.742, 6.209, 5.913], [8.489, 9.538, 10.041], [1.138, 4.212, 0.456], [9.053, 9.372, 4.824], [1.994, 1.333, 1.285], [0.689, 6.999, 0.351], [0.622, 7.363, 5.408], [10.018, 8.035, 2.654], [3.09, 5.458, 9.247], [1.784, 6.326, 3.061], [0.994, 4.374, 7.87], [2.009, 1.165, 4.025], [9.81, 7.955, 8.264], [4.81, 5.197, 7.678], [8.517, 4.041, 4.342], [6.915, 1.284, 6.287], [0.805, 9.775, 6.602]], "O": [[9.179, 5.41, 6.618], [3.07, 3.462, 3.594], [2.146, 8.962, 2.265], [6.059, 5.192, 2.024]], "Si": [[3.07, 1.129, 5.418], [6.148, 2.944, 8.779], [9.68, 0.129, 0.426], [1.95, 4.172, 9.286], [8.232, 5.569, 5.261], [8.633, 2.92, 10.191], [1.895, 0.853, 9.964], [8.113, 1.634, 7.509], [6.182, 0.27, 5.139], [0.708, 8.189, 9.446], [1.481, 2.839, 3.815], [2.248, 9.673, 7.482], [1.093, 7.496, 2.067], [9.735, 0.067, 5.992], [9.64, 4.336, 7.795], [9.752, 7.926, 4.352], [6.264, 3.663, 1.397], [10.202, 5.385, 0.353], [8.702, 6.925, 2.43], [3.784, 8.497, 2.906], [9.518, 2.961, 5.318], [4.163, 8.671, 5.732], [1.827, 4.01, 6.394], [0.793, 2.625, 1.114], [0.547, 8.067, 6.955], [4.902, 5.299, 9.375], [5.675, 0.678, 2.352], [2.505, 0.342, 2.588], [3.46, 6.225, 7.478], [3.314, 1.861, 8.092], [2.098, 6.686, 4.7], [5.942, 6.792, 1.32], [4.671, 2.935, 3.954], [9.024, 3.937, 2.656], [5.693, 2.475, 6.361], [7.582, 9.425, 1.137], [5.903, 4.874, 6.479], [8.611, 0.269, 3.649], [8.451, 9.07, 8.383], [6.252, 7.747, 6.619]], "Sr": [[3.354, 5.189, 1.668], [5.093, 9.0, 9.394]]}}, "run_times": ["melt and quench on the learned potential PET-MAD-S 1.6 (with VASP's single points, to correct its pressure), 6 runs (98 atoms): 2,692 to 8,216 s each on 4 vCPUs (AMD EPYC, Intel Xeon).", "r²SCAN+rVV10 relaxation in VASP, 6 runs (98 atoms): 222 to 566 s each on 16 vCPUs (AMD EPYC, Intel Xeon).", "r²SCAN response to a field in VASP, 4 runs (98 atoms): 656 to 1,564 s each on 16 vCPUs (AMD EPYC).", "r²SCAN+rVV10 force constants in VASP, 4 runs (98 atoms): 311 to 652 s each on 16 vCPUs (AMD EPYC).", "r²SCAN+rVV10 elastic constants in VASP, 6 runs (98 atoms): 476 to 737 s each on 16 vCPUs (AMD EPYC, Intel Xeon).", "HSE06 levels in VASP, 4 runs (98 atoms): 78 to 197 s each on 16 vCPUs (AMD EPYC, Intel Xeon).", "r²SCAN optical spectrum in VASP, 4 runs (98 atoms): 295 to 395 s each on 16 vCPUs (AMD EPYC, Intel Xeon)."]}